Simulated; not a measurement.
{"material": "amorphous Si₇₉B₂₁ oxynitride with 20% N", "nominal_atomic_percent": {"B": 7.71, "N": 12.65, "O": 50.62, "Si": 29.02}, "how_its_cells_were_made": "The learned potential PET-MAD-S 1.6 cooled 6 melts of about 98 atoms (starting temperature 4100 to 4500 K) at 110 to 120 K/ps, with its pressure corrected to DFT's, to 45% of their starting temperature, and then to 300 K in a few ps. VASP, in r²SCAN+rVV10 without spin, then relaxed each glass's atoms and volume at 0 K. Springs kept the hot anions from pairing. So fast a quench leaves more disorder than a real glass has, and the composition may really crystallise or unmix.", "cell": "Number 3 of 6. One cell's values scatter about the glass's.", "atoms_in_the_cell": {"B": 8, "N": 12, "O": 50, "Si": 28}, "structure": {"method": "A learned potential's quench, last relaxed in r²SCAN+rVV10 by our DFT code.", "cubic_cell_side_angstrom": 11.023, "positions_angstrom": {"B": [[9.68, 0.72, 0.91], [10.71, 4.08, 8.24], [10.41, 9.91, 7.7], [7.91, 7.59, 10.28], [5.33, 7.97, 10.27], [4.27, 5.38, 6.26], [5.68, 1.08, 5.51], [5.54, 7.57, 1.52]], "N": [[0.28, 10.85, 7.01], [7.62, 6.08, 3.94], [0.81, 3.38, 2.33], [7.77, 8.73, 5.11], [4.68, 7.85, 8.99], [4.43, 6.81, 6.62], [5.51, 4.66, 5.88], [9.14, 8.44, 3.06], [5.44, 0.94, 6.89], [4.66, 3.12, 8.27], [4.79, 8.38, 0.51], [3.06, 5.34, 3.05]], "O": [[2.84, 7.64, 4.49], [2.57, 7.64, 1.82], [9.64, 10.88, 1.97], [5.23, 6.23, 1.48], [10.52, 8.05, 5.33], [0.41, 1.69, 4.78], [9.91, 10.57, 4.7], [10.72, 9.53, 8.98], [6.58, 7.38, 10.33], [6.03, 5.42, 8.33], [10.14, 5.22, 8.75], [2.8, 0.86, 8.07], [2.67, 2.66, 3.7], [10.44, 8.83, 0.54], [7.77, 1.28, 8.72], [9.27, 9.4, 7.1], [1.28, 0.77, 2.44], [8.14, 3.86, 9.79], [0.94, 4.14, 7.73], [8.72, 6.5, 10.51], [9.99, 2.89, 8.28], [5.64, 4.38, 3.23], [8.38, 8.85, 10.04], [2.58, 10.79, 5.74], [4.7, 9.23, 5.31], [2.29, 6.48, 8.38], [5.27, 6.81, 4.23], [3.1, 4.76, 6.45], [2.43, 9.18, 7.82], [10.3, 4.48, 0.21], [9.76, 2.07, 1.11], [4.81, 0.71, 4.54], [7.09, 7.53, 7.43], [9.63, 0.18, 10.66], [0.73, 6.6, 3.47], [6.5, 8.11, 2.35], [9.3, 4.31, 2.53], [8.18, 3.68, 4.75], [1.05, 6.27, 6.16], [6.93, 10.0, 7.7], [9.27, 1.6, 6.15], [3.16, 10.13, 3.34], [0.63, 9.36, 2.77], [7.49, 3.28, 7.22], [3.74, 3.74, 1.43], [5.22, 0.57, 9.25], [2.48, 10.05, 0.91], [2.39, 8.17, 10.25], [10.04, 5.4, 4.91], [6.9, 1.54, 5.08]], "Si": [[7.71, 8.9, 6.82], [2.48, 3.82, 2.54], [7.99, 2.48, 5.75], [9.27, 5.05, 10.12], [1.89, 10.32, 2.38], [2.94, 7.93, 8.75], [3.81, 10.49, 4.76], [4.53, 4.97, 2.2], [3.08, 8.57, 0.61], [10.18, 9.33, 2.06], [8.39, 2.76, 8.63], [4.32, 1.51, 8.14], [7.59, 7.79, 3.56], [9.79, 9.6, 10.3], [6.1, 5.39, 4.42], [6.44, 0.41, 8.18], [8.85, 4.91, 3.95], [1.84, 5.42, 7.25], [2.04, 10.68, 7.26], [10.54, 0.67, 5.68], [4.29, 7.68, 5.19], [10.32, 3.54, 1.53], [5.63, 6.93, 7.87], [5.77, 4.02, 7.51], [1.2, 2.04, 3.42], [0.08, 6.61, 4.95], [2.3, 6.83, 3.18], [9.42, 9.04, 4.68]]}}, "density": {"method": "The volume that VASP's r²SCAN+rVV10 gave after the learned potential's quench.", "known_error": "It was 4% from the measured density (root mean square) in 45 oxide glasses and dense films.", "g_per_cm3": 2.28}, "thermal_conductivity": {"method": "Calculated by the harmonic theory of Allen and Feldman, in r²SCAN+rVV10 without spin, by our plane-wave PAW DFT code. That relaxed the cell's atoms again at its volume, to 0.003 eV/Å, and found its force constants by perturbation theory, at 500 eV and Γ. They were interpolated to 4×4×4 wavevectors, with the long-ranged forces of the Born charges. A mode's diffusivity sums its couplings to the others by the heat flux, and we gave that sum's delta function a Gaussian's standard deviation of 1.7 meV, which is four spacings of the lower half of the modes. The modes have Bose–Einstein statistics, and the structure is frozen at every temperature. Anharmonicity, the long free paths of sound waves, any electrons' heat and a film's interfaces are left out.", "known_error": "It usually reads low, and it failed its check on films. For about 55 bulk oxide glasses at room temperature, it gave a median 0.8 of the measured value, and 0.65 to 1.1 for eight in ten. About a quarter of those were measured as diffusivities, which we multiplied by our own heat capacities. For 19 oxide and nitride films the median was 0.8 too, but that range was 0.5 to 1.6, and it predicted the changes between one laboratory's films no better than assuming none. In–Zn and In–Ga–Zn oxides read 0.45 to 0.75, and no oxide of Hf or Zr could be checked. Other temperatures are nearly unchecked, and the cold values can be much lower still, as Si₃N₄'s was at 100 K.", "at_300_k_w_per_m_k": 0.881, "along_x_y_and_z_at_300_k_w_per_m_k": [0.955, 0.95, 0.737], "by_temperature_w_per_m_k": {"100 K": 0.4, "150 K": 0.578, "200 K": 0.708, "250 K": 0.806, "300 K": 0.881, "400 K": 0.986, "500 K": 1.05, "600 K": 1.1}}, "dielectric_response": {"method": "Perturbation theory in r²SCAN+rVV10 by our DFT code, on a shifted 2×2×2 mesh, with the ions' part from the harmonic modes at Γ. One soft mode can dominate that part in a cell.", "known_error": "These weren't themselves checked against measurements. In 356 oxide cells both constants were a median 2% above those of a method in VASP, whose static constant erred by about 25% against measured oxides. That one was 1.6 to 1.8 times too high for five of nine films with much La or Zr, and only 0.4 to 0.6 of the four highest measured constants, those of Nb₂O₅, SrTa₂O₆, LaLuO₃ and a bismuth borate.", "electronic_dielectric_constant": 2.42, "static_dielectric_constant": 4.4, "mean_born_charges_e": {"B": 2.18, "N": -1.94, "O": -1.67, "Si": 3.19}}, "run_times": ["r²SCAN+rVV10 relaxation, perturbation theory with a field and Allen–Feldman sums in our DFT code (98 atoms): 419 s on 16 vCPUs (AMD EPYC)."]}